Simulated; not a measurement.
{"formula": "CsLiAmO3", "space_group": "Cmcm", "property": "orbital make-up of the electronic states", "method": {"name": "r²SCAN, with Löwdin's projections of the states", "program": "our DFT code", "known_error": "In our tests on 61 crystals, our DFT code and VASP agreed within 0.05 eV on a centre and 1 point on a share nine times in ten, but another choice of orbitals often changes a share by 10 to 60% of itself, and typically moves a centre by 0.1 eV, or by 0.3 for an early metal's d and 0.7 for a metal's p."}, "notes": ["Our DFT code projects the states on free atoms' orbitals, made orthogonal by Löwdin's method, and our own script averages over energy, so counts and shares are approximate.", "A shell's centre is the mean energy of the middle 80% of its filled states, over all its element's atoms, and its marks are the means around their 10% and 90% points. Its count includes its share of the bonds, so a formally empty shell has one too.", "What a shell has below the lowest energy that is counted, as in the 2s bands of N, O and F, is left out, so its count can be short.", "Energies are from the Fermi level, and states are counted down to −12 eV, or −17 for Cs 5p. A shell may have gaps between its marks, so its centre is a mean and needn't be a level. Weight in a distant band can pull a mark far out, and the centre too.", "In reality the 5f states of Am are much changed by spin–orbit coupling and by correlation, which are left out, so their figures are only a rough guide.", "Densities of states are of both spins, and are converged to about 5%, except beside narrow peaks and in dips. Those at the Fermi level are averaged over about 0.1 eV, so beside a steep edge they take in its tail.", "The empty d shell of Cs isn't projected on, though those of Ca, Sr and Ba are. So the other atoms' figures take in part of that weight, and can read up to about a fifth higher than they would beside one of those three.", "The rest of the states lies in shells that aren't named, such as most elements' outer s, or in no orbital, as between the atoms. Most metals' empty p shells aren't projected on, so their neighbours' counts and shares take in part of that weight.", "The d shell of Am is wide enough to take in part of the neighbours' states, so its weight in the filled states and at the Fermi level can be too high.", "These states are calculated without spin–orbit coupling, which would split Cs 5p.", "The remaining notes are on the crystal's structure and ground state.", "Nearly all the compounds of Am from which the hull is built are copies of like elements' compounds, so a missing competing phase is likelier than usual.", "A partly filled 5f shell has several states in r²SCAN, and a calculation can end in one that is up to 0.1 eV per atom above the lowest, with another gap and another ranking of the magnetic orders. In our tests against measurement, r²SCAN bound trivalent americium too weakly, by about 0.8 eV for each Am atom, and tetravalent by 0.4. So it can make americium divalent where it really isn't.", "r²SCAN can give a metal moments that are too large, or that the real one lacks, and can choose the wrong order."], "caution": "The crystal's structure or ground state is in some doubt; see the notes after the results.", "structure": {"cell": {"a": 3.553, "b": 12.985, "c": 8.91}, "sites": [["Cs", "4c", 0, 0.2661, 0.25], ["Li", "4c", 0, 0.5426, 0.25], ["Am", "4a", 0, 0, 0], ["O", "4c", 0, 0.9718, 0.25], ["O", "8f", 0, 0.4006, 0.5509]], "relaxed_in": "r²SCAN", "starting_structure": "a guess, made by putting other elements into another crystal's structure, with its cell estimated from like compounds, by learned potentials and a fit to DFT's volumes"}, "values": {"filled_shells": {"Cs 5p": {"electrons_per_atom": 5.9, "centre_eV": -8.95, "lower_mark_eV": -9.8, "upper_mark_eV": -8.1}, "Am 6d": {"electrons_per_atom": 1.4, "centre_eV": -4.03, "lower_mark_eV": -5.9, "upper_mark_eV": -2.9}, "Am 5f": {"electrons_per_atom": 6.0, "centre_eV": -1.55, "lower_mark_eV": -3.4, "upper_mark_eV": -0.5}, "O 2p": {"electrons_per_atom": 4.9, "centre_eV": -3.32, "lower_mark_eV": -4.4, "upper_mark_eV": -2.3}}, "states_at_the_fermi_level_per_eV_per_atom": 0.3, "mean_states_per_eV_per_atom_in_ranges_from_the_fermi_level": {"−1.5 to 0 eV": 0.53, "−0.3 to 0 eV": 0.22, "0 to 0.3 eV": 0.25, "0 to 1.5 eV": 0.22}, "shares_at_the_fermi_level_percent": {"Am 5f": 72, "O 2p": 22, "Am 6d": 3, "the rest": 4}, "states_at_the_fermi_level_per_eV_per_atom_of_its_element": {"Am 6d": 0.05, "Am 5f": 1.3, "O 2p": 0.13}}, "ground_state": {"method": "r²SCAN", "program": "our DFT code", "energy_above_hull_meV_per_atom": 0, "magnetic_order": "ferromagnetic", "kind_of_order_is_decided_in_this_method": false}, "notes_on_the_results": {"notes": ["Within 1.5 eV of the Fermi level the density of states, per eV and atom and averaged over about 0.1 eV, is highest (1.24) at −1.10 eV. It stays above half of that from −1.38 to −0.78 eV. Within 1.5 eV of the Fermi level it is lowest (0.000) at the upper end of that range.", "The remaining notes are on the crystal's structure and ground state.", "The ground state's moments on americium are the spins alone, without the orbital moments that spin–orbit coupling brings. The real moments on americium, and their order, may be quite different, or they may vanish.", "The magnetic order is undecided, since the lowest states are too close to rank with confidence.", "r²SCAN puts the filled 5f levels of americium too high and the empty ones too low, which can close a gap, and then makes its magnetic order unreliable. Such salts are usually insulators, so the real crystal may well have a gap."]}, "run_times": {"this_property": ["Our DFT code, r²SCAN single point with density of states (12 atoms, 400 k-points, 2,888-point k-mesh for the density of states, spin-polarised): 2.6 min on 16 vCPUs (Intel Xeon)."]}}